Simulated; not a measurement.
{"formula": "Y2Mg3", "space_group": "P4/mmm", "property": "optical response and colour of a metal", "method": {"name": "r²SCAN", "program": "dft", "known_error": "In our tests on 21 metals, its reflectance near 633 nm missed the measured one by 4 percentage points in the median, but by 19 to 28 in copper, TiN and AuAl₂, and in an earlier test by 38 in VN."}, "notes": ["The spectrum is that of independent particles, without local fields or spin–orbit coupling. The free electrons' damping isn't calculated, but taken as 0.1 eV. The transitions between bands are smeared by 0.1 eV, and their lifetimes, which would smooth peaks and dips, are left out.", "A reflectance is a flat surface's at normal incidence, and the colour is that of its mirror reflection in daylight. They and ε are means over polarisations. The film is free-standing and has that mean ε, and the sunlight is AM1.5G. The sphere is far smaller than the wavelength, and a value for a range is a mean over photon energy.", "These are the figures of the magnetic order that is given, and can change much with that order. The plasma energy and colour can be far off if the moments are false.", "The lowest plasmon is taken as the first energy at which ε₁ rises through zero with an ε₂ under 2, or under 5 if that zero is sharp. The strongest peak of energy loss can lie far higher. Over 8 eV ε₁ often grazes zero, so the plasmon can be many eV wide, and another zero could have counted. Its energy hasn't been tested against measurement."], "caution": "The crystal's structure or ground state is in some doubt; see the notes after the results.", "values": {"unscreened_plasma_energy_of_free_electrons_eV": 2.55, "least_unscreened_plasma_energy_over_polarisations_eV": 1.99, "polarisation_of_plasmon_and_onset": "across c", "lowest_plasmon_eV": 11.48, "interband_onset_eV": null, "reflectance_percent": {"450 nm": 58, "550 nm": 59, "633 nm": 62, "650 nm": 63}, "permittivity_at_633_nm": {"ε1": -8.2, "ε2": 16}, "interband_ε2": {"0.5 eV": 80, "0.75 eV": 50, "1 eV": 37, "1.25 eV": 29, "1.5 eV": 25, "2 eV": 16, "3 eV": 8.9, "5 eV": 3.9}, "plasmonic_quality_−ε1/ε2_at_633_nm": 0.51, "colour_CIELAB": {"L*": 82, "a*": 1, "b*": 2, "C*": 2}, "sunlight_absorbed_by_an_opaque_piece_percent": 36, "daylight_through_a_10_nm_film_percent": 29, "width_of_hyperbolic_range_eV": 0.0, "absorption_of_a_small_sphere_in_water_um2_per_um3": {"400 to 700 nm": 21, "700 to 1350 nm": 5.2}, "mean_interband_ε2_from_800_to_2500_nm": 40}, "structure": {"cell": {"a": 3.75, "c": 18.975}, "sites": [["Y", "2g", 0, 0, 0.1958], ["Y", "2g", 0, 0, 0.3971], ["Mg", "1a", 0, 0, 0], ["Mg", "1d", 0.5, 0.5, 0.5], ["Mg", "2h", 0.5, 0.5, 0.089], ["Mg", "2h", 0.5, 0.5, 0.2963]], "relaxed_in": "r²SCAN", "starting_structure": "a calculated one from the Alexandria database"}, "ground_state": {"method": "r²SCAN", "program": "dft", "energy_above_hull_meV_per_atom": 20, "magnetic_order": "ferrimagnetic", "kind_of_order_is_decided_in_this_method": false}, "notes_on_the_results": {"notes": ["The free electrons' plasma energy is 2.55 eV (2.8 across c and 2.0 along c). The plasmon is given for light polarised across c, where the crystal conducts best. With the transitions between bands, the lowest plasmon lies at 11.48 eV, where that polarisation's ε₁ rises through zero and ε₂, with the free electrons' part, is 0.17.", "For light polarised across c, the ε₂ of the transitions between bands is already over 1 at 0.3 eV, the lowest energy that is looked at, so no onset is given. A clear window, in which it stays under 1 just above the plasmon, is looked for only where the plasmon lies under 5 eV.", "The absorption of a small sphere of it in water has no strong, clear peak between 0.5 and 5 eV, but rises to 123 μm² per μm³ by 5 eV. The sphere's plasmon needs ε₁ near −3.5 and a small ε₂.", "The remaining notes are on the crystal's structure and ground state.", "The magnetic order is undecided, since a rougher run with opposed spins, which are slight within the atomic spheres, ended near or below parallel spins and wasn't followed up. DFT often gives a metal weak moments that the real one lacks, so this one's may not be real."]}, "run_times": {"this_property": ["r²SCAN single point with independent-particle optics (10 atoms, 507 k-points, 149 bands, k·p interpolation between the k-points, spin-polarised): 86 s on 16 vCPUs (AMD EPYC)."]}}